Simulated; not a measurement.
{"formula": "La4SbP3", "space_group": "Pmmm", "property": "Bader charges", "method": {"name": "r²SCAN+rVV10, with Bader's analysis of the density", "program": "our DFT code", "known_error": "In our tests on over 100 crystals, our DFT code's and VASP's mean charges of an element differed by 0.01 e in the median, and by about 0.3 e at most, in perchlorates, where our DFT code's match a calculation with all the electrons."}, "notes": ["Sites are numbered by element in the order of the structure's list, and are given only where an element's atoms differ by 0.05 e or more.", "A Bader charge is not an oxidation state: in a salt it's usually smaller, and in an alloy it also counts how the atoms share the space.", "Our own script averages the atoms' charges, and gives any maximum of the density on a bond between two like atoms of a non-metal or metalloid to those atoms.", "Electrons between the atoms, as in an electride, count as an atom's unless the density has a maximum there.", "The values leave out spin–orbit coupling."], "caution": "The crystal's structure or ground state is in some doubt; see the notes after the results.", "structure": {"cell": {"a": 4.346, "b": 6.196, "c": 8.754}, "sites": [["La", "1a", 0, 0, 0], ["La", "1c", 0, 0, 0.5], ["La", "2t", 0.5, 0.5, 0.2664], ["Sb", "1e", 0, 0.5, 0], ["P", "1g", 0, 0.5, 0.5], ["P", "2s", 0.5, 0, 0.2536]], "relaxed_in": "r²SCAN+rVV10", "starting_structure": "a calculated one from the Alexandria database"}, "values": {"mean_charges_e": {"La": 1.68, "Sb": -1.53, "P": -1.73}, "charges_of_unlike_sites_e": {"La1": 1.67, "La2": 1.73, "La3": 1.66}, "mean_basin_volumes_Å3": {"La": 23.0, "Sb": 40.7, "P": 34.4}}, "ground_state": {"method": "r²SCAN+rVV10", "program": "our DFT code", "energy_above_hull_meV_per_atom": 46, "magnetic_order": "none"}, "notes_on_the_results": {"notes": ["The remaining notes are on the crystal's structure and ground state.", "The ground state's bands, in r²SCAN+rVV10, touch or overlap only slightly, and that functional can close a real gap."]}, "run_times": {"this_property": ["Our DFT code, r²SCAN+rVV10 single point with Bader charges (8 atoms, 360 k-points): 31 s on 4 vCPUs (AMD EPYC)."]}}